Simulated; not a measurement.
{"formula": "Rb2CaCu2Cl6", "space_group": "C2/m", "property": "Bader charges", "method": {"name": "r²SCAN+rVV10, with Bader's analysis of the density", "program": "our DFT code", "known_error": "In our tests on over 100 crystals, our DFT code's and VASP's mean charges of an element differed by 0.01 e in the median, and by about 0.3 e at most, in perchlorates, where our DFT code's match a calculation with all the electrons."}, "notes": ["A Bader charge is not an oxidation state: in a salt it's usually smaller, and in an alloy it also counts how the atoms share the space.", "Our own script averages the atoms' charges, and gives any maximum of the density on a bond between two like atoms of a non-metal or metalloid to those atoms.", "The remaining notes are on the crystal's structure and ground state.", "r²SCAN binds monovalent Cu in halides too weakly against divalent Cu and the metal, by 0.3 to 0.5 eV for each Cu atom in our tests against measurement. So it makes the real CuCl, CuBr and CuI unstable, and halides with less Cu too stable.", "r²SCAN+rVV10 puts Cu's and Ag's filled d levels too high, so such a compound's gap is typically 1 to 2 eV too narrow, and can close."], "values": {"mean_charges_e": {"Rb": 0.88, "Ca": 1.58, "Cu": 0.59, "Cl": -0.75}, "mean_basin_volumes_Å3": {"Rb": 29.0, "Ca": 12.9, "Cu": 15.4, "Cl": 32.6}}, "structure": {"cell": {"a": 12.698, "b": 7.311, "c": 7.489, "beta": 121.3}, "sites": [["Rb", "4i", 0.2326, 0, 0.7115], ["Ca", "2a", 0, 0, 0], ["Cu", "4i", 0.4478, 0, 0.2968], ["Cl", "4i", 0.2458, 0, 0.1628], ["Cl", "8j", 0.0465, 0.247, 0.3007]], "relaxed_in": "r²SCAN+rVV10", "starting_structure": "a calculated one from the Alexandria database"}, "ground_state": {"method": "r²SCAN+rVV10", "program": "our DFT code", "energy_above_hull_meV_per_atom": 46, "magnetic_order": "none"}, "run_times": {"this_property": ["Our DFT code, r²SCAN+rVV10 single point with Bader charges (11 atoms, 5×5×5 k-mesh): 14 s on 16 vCPUs (Intel Xeon)."]}}